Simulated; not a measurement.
{"formula": "Ca2Pd5InGe2", "space_group": "P4/mbm", "property": "Bader charges", "method": {"name": "r²SCAN, with Bader's analysis of the density", "program": "our DFT code", "known_error": "In our tests on over 100 crystals, our DFT code's and VASP's mean charges of an element differed by 0.01 e in the median, and by about 0.3 e at most, in perchlorates, where our DFT code's match a calculation with all the electrons."}, "notes": ["A Bader charge is not an oxidation state: in a salt it's usually smaller, and in an alloy it also counts how the atoms share the space.", "Our own script averages the atoms' charges, and gives any maximum of the density on a bond between two like atoms of a non-metal or metalloid to those atoms.", "Electrons between the atoms, as in an electride, count as an atom's unless the density has a maximum there."], "structure": {"cell": {"a": 10.155, "c": 3.562}, "sites": [["Ca", "4g", 0.1744, 0.6744, 0], ["Pd", "2c", 0, 0.5, 0.5], ["Pd", "8j", 0.061, 0.2085, 0.5], ["In", "2a", 0, 0, 0], ["Ge", "4g", 0.3749, 0.8749, 0]], "relaxed_in": "r²SCAN", "starting_structure": "a calculated one from the Alexandria database"}, "values": {"mean_charges_e": {"Ca": 1.4, "Pd": -0.66, "In": 0.48, "Ge": 0.0}, "mean_basin_volumes_Å3": {"Ca": 13.2, "Pd": 21.3, "In": 18.8, "Ge": 15.9}}, "ground_state": {"method": "r²SCAN", "program": "our DFT code", "energy_above_hull_meV_per_atom": 71, "magnetic_order": "none"}, "run_times": {"this_property": ["Our DFT code, r²SCAN single point with Bader charges (20 atoms, 252 k-points): 55 s on 16 vCPUs (Intel Xeon)."]}}